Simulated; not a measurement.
{"formula": "Y2CrO6", "space_group": "I-42m", "property": "electric field gradients and quadrupole couplings", "method": {"name": "r²SCAN", "program": "dft", "known_error": "In our tests on 74 crystals, 83 quadrupole couplings of various elements lay typically 10% from the measured ones, and within 25% four times in five, though small ones can be far off."}, "notes": ["The gradients are for atoms at rest. Vzz is the tensor's principal value of largest size. A coupling is the size of eQVzz/h, for the isotope's tabulated quadrupole moment Q (Stone, IAEA, INDC(NDS)-0833, 2021). A site's number counts its element's sites in the structure's order.", "The remaining notes are on the crystal's structure and ground state.", "In a chromate or an alkali metal's vanadate, the gap in r²SCAN can be too wide, as four were by 15 to 23% in our tests."], "caution": "The crystal's structure or ground state is in some doubt; see the notes after the results.", "structure": {"cell": {"a": 4.058, "c": 14.784}, "sites": [["Y", "4e", 0, 0, 0.3192], ["Cr", "2a", 0, 0, 0], ["O", "4d", 0, 0.5, 0.25], ["O", "8i", 0.2285, 0.2285, 0.0661]], "relaxed_in": "r²SCAN", "starting_structure": "a calculated one, made by putting other elements into a structure from the Materials Project or the Crystallography Open Database and relaxing it with the learned potential PET-OMat"}, "values": {"sites": {"Y": {"Vzz_1e21_V_per_m2": -10.6, "asymmetry": 0.18}, "Cr": {"Vzz_1e21_V_per_m2": -1.44, "asymmetry": 0.0, "isotope": "53Cr", "quadrupole_coupling_size_MHz": 5.24, "highest_NQR_line_MHz": 2.62}, "O1": {"Vzz_1e21_V_per_m2": -0.056, "asymmetry": 0.0, "Vzz_axis": "along c", "isotope": "17O", "quadrupole_coupling_size_MHz": 0.035, "highest_NQR_line_MHz": 0.01}, "O2": {"Vzz_1e21_V_per_m2": 3.76, "asymmetry": 0.18, "Vzz_axis": "towards a neighbouring Cr", "isotope": "17O", "quadrupole_coupling_size_MHz": 2.33, "highest_NQR_line_MHz": 0.695}}}, "ground_state": {"method": "r²SCAN", "program": "dft", "energy_above_hull_meV_per_atom": 8, "magnetic_order": "none"}, "notes_on_the_results": {"notes": ["By Löwdin's projections, O1's p orbital along the axis of Vzz holds 1.69 electrons, and the two across it 1.67 each on average; O2's p orbital along the axis of Vzz holds 1.51 electrons, and the two across it 1.62 each on average. These counts move charge from anions to cations, so they compare only between sites with like neighbours, and to about 0.03 electron. In our tests an imbalance of under 0.2 electron followed the gradient poorly.", "The remaining notes are on the crystal's structure and ground state.", "The crystal lies 8 meV per atom above another structure of this formula, one built by analogy with a form of La₂CrO₆, in space group C2/c."]}, "run_times": {"this_property": ["r²SCAN single point with electric field gradients (9 atoms, 400 k-points): 11 s on 4 vCPUs (AMD EPYC).", "r²SCAN single point (9 atoms, 400 k-points): 14 s on 4 vCPUs (AMD EPYC).", "Together these used 1.7 vCPU-minutes."]}}